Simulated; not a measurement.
{"formula": "MnP2", "space_group": "Pnnm", "property": "magnetic moments under pressure", "method": {"name": "r²SCAN, from cells of slightly less and more volume with the shape and atoms relaxed, at 0 K", "program": "dft", "known_error": "In our tests of r²SCAN on three strongly magnetic metals, the net moment's fall with pressure was within 12% of the measured one in two of them, but three times too small in YFe₂, and in 29 crystals whose d ln m/d ln V was 1 or more, another meta-GGA found no magnetic order in half, and typically differed by a factor of two in the rest."}, "notes": ["r²SCAN can give V, Cr or Mn moments that are too large, or that the real metal lacks, and may then make it far too soft. In one test, on ten metals in which a third or more of the atoms were of those elements and had at least 1 μB, three bulk moduli were 24 to 43% below the measured ones, and the rest within 18%.", "The remaining notes are on the crystal's structure and ground state.", "r²SCAN can give a metal moments that are too large, or that the real one lacks, and can choose the wrong order."], "caution": "The crystal's structure or ground state is in some doubt; see the notes after the results.", "values": {"log_moment_slope_with_log_volume": 3.97, "hydrostatic_bulk_modulus_GPa": 103}, "structure": {"cell": {"a": 5.079, "b": 5.846, "c": 2.743}, "sites": [["Mn", "2a", 0, 0, 0], ["P", "4g", 0.167, 0.3747, 0]], "relaxed_in": "r²SCAN", "starting_structure": "a calculated one from the Materials Project"}, "ground_state": {"method": "r²SCAN", "program": "dft", "energy_above_hull_meV_per_atom": 46, "magnetic_order": "antiferromagnetic"}, "notes_on_the_results": {"notes": ["With 2% less and more volume (steps of 0.02 in ln V), and the shape and atoms relaxed, in the same magnetic order, the pressure changes by +2.29 and −1.83 GPa, which is a bulk modulus of 103 GPa. Each 1% of volume changes a by 0.14%, b by 0.25% and c by 0.61%.", "The integral of the spin density's size, which is 0.68 μB per atom, changes by −7.68% when squeezed and by +8.21% when stretched, so d ln m/d ln V is 3.97.", "The remaining notes are on the crystal's structure and ground state.", "Learned potentials relaxed some other structures of this formula and put them higher, and DFT didn't calculate them, so one may still be lower.", "In its magnetic order, a distortion strains the crystal by up to 0.4% and shifts atoms by up to 0.01 Å, which is averaged out in the structure that is given."]}, "run_times": {"this_property": ["r²SCAN relaxation in a fixed cell, 9 runs (12 atoms, 576 k-points, spin-polarised): from 17 s (2 steps) to 32 s (3 steps) on 16 vCPUs, summing to 3.5 min."]}}